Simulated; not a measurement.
{"formula": "Tl3In2GaI6", "space_group": "C2/m", "property": "electric field gradients and quadrupole couplings", "method": {"name": "r²SCAN+rVV10", "program": "dft", "known_error": "In our tests on 74 crystals, 83 quadrupole couplings of various elements lay typically 10% from the measured ones, and within 25% four times in five, though small ones can be far off."}, "notes": ["The gradients are for atoms at rest. Vzz is the tensor's principal value of largest size. A coupling is the size of eQVzz/h, for the isotope's tabulated quadrupole moment Q (Stone, IAEA, INDC(NDS)-0833, 2021). A site's number counts its element's sites in the structure's order.", "Spin–orbit coupling is left out, which can move the gradients at and beside Tl, In and I. In our tests it moved some heavy elements' by next to nothing, and Bi's in Bi₂Se₃ by over half.", "We haven't compared a gradient at Tl1 and Tl2 with measurement, so the known error doesn't cover it.", "The remaining notes are on the crystal's structure and ground state.", "Without spin–orbit coupling, the gap in r²SCAN+rVV10 of a halide of Tl or Pb is typically about 10% too narrow.", "With spin–orbit coupling a gap in r²SCAN+rVV10 is usually too narrow, so it needn't be nearer the real one than the gap without."], "structure": {"cell": {"a": 21.128, "b": 4.839, "c": 9.721, "beta": 103.22}, "sites": [["Tl", "2a", 0, 0, 0], ["Tl", "4i", 0.3305, 0, 0.6622], ["In", "4i", 0.3359, 0, 0.1667], ["Ga", "2c", 0, 0, 0.5], ["I", "4i", 0.1593, 0, 0.5844], ["I", "4i", 0.1676, 0, 0.0847], ["I", "4i", 0.4981, 0, 0.736]], "relaxed_in": "r²SCAN+rVV10", "starting_structure": "a calculated one from the Alexandria database"}, "values": {"sites": {"Tl1": {"Vzz_1e21_V_per_m2": -3.39, "asymmetry": 0.53}, "Tl2": {"Vzz_1e21_V_per_m2": 1.99, "asymmetry": 0.4}, "In": {"Vzz_1e21_V_per_m2": 0.57, "asymmetry": 0.29, "isotope": "115In", "quadrupole_coupling_size_MHz": 10.7, "highest_NQR_line_MHz": 1.77}, "Ga": {"Vzz_1e21_V_per_m2": -0.7, "asymmetry": 0.43, "isotope": "69Ga", "quadrupole_coupling_size_MHz": 2.89, "highest_NQR_line_MHz": 1.49}, "I1": {"Vzz_1e21_V_per_m2": 0.97, "asymmetry": 0.17, "Vzz_axis": "at 28° to its shortest bond (to Ga)", "isotope": "127I", "quadrupole_coupling_size_MHz": 16.1, "highest_NQR_line_MHz": 4.81}, "I2": {"Vzz_1e21_V_per_m2": 0.84, "asymmetry": 0.6, "Vzz_axis": "at 55° to its shortest bond (to In)", "isotope": "127I", "quadrupole_coupling_size_MHz": 14.0, "highest_NQR_line_MHz": 3.96}, "I3": {"Vzz_1e21_V_per_m2": -0.4, "asymmetry": 0.46, "Vzz_axis": "at 77° to its shortest bond (to Ga)", "isotope": "127I", "quadrupole_coupling_size_MHz": 6.68, "highest_NQR_line_MHz": 1.93}}}, "ground_state": {"method": "r²SCAN+rVV10", "program": "dft", "energy_above_hull_meV_per_atom": 64, "magnetic_order": "none"}, "notes_on_the_results": {"notes": ["By Löwdin's projections, I1's p orbital along the axis of Vzz holds 1.72 electrons, and the two across it 1.73 each on average; I2's p orbital along the axis of Vzz holds 1.73 electrons, and the two across it 1.74 each on average; I3's p orbital along the axis of Vzz holds 1.73 electrons, and the two across it 1.73 each on average. These counts move charge from anions to cations, so they compare only between sites with like neighbours, and to about 0.03 electron. In our tests an imbalance of under 0.2 electron followed the gradient poorly."]}, "run_times": {"this_property": ["r²SCAN+rVV10 single point with electric field gradients (12 atoms, 96 k-points): 12 s on 16 vCPUs (Intel Xeon).", "r²SCAN+rVV10 single point (12 atoms, 96 k-points): 22 s on 16 vCPUs (Intel Xeon).", "Together these used 9.1 vCPU-minutes."]}}